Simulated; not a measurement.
{"material": "amorphous SiO₂/largely crystalline HfO₂ with an oxide layer of 50% Sn and 50% Te", "family": "dipole layers between amorphous silica and largely crystalline hafnia", "design": {"dopant": "Sn", "codopant": "Te", "share": 50}, "added_cations_1e14_per_cm2": {"Sn": 3.63, "Te": 3.63}, "method": "Learned potentials made this structure. NEP89 quenched the two films, and PET-MAD relaxed them, and then, with every mass set to 25 u, melted the middle of the stack at 5000 K, held it at 3200 K for 4.5 ps, cooled it to 1400 K in 9 ps and then to 100 K, and relaxed it. r²SCAN at 500 eV (PAW, Γ point, dipole correction) then relaxed it for up to 12 steps, towards 0.12 eV/Å. Atoms tagged 0 stayed where the potentials put them, and those tagged 2 moved as one body. The undoped stacks' and crystalline oxides' values were calculated beforehand in the DFT code, with the same PAW files. A threshold shift is the vacuum step of a blank, which is the same stack with a layer of HfO₂, less this stack's.", "check_against_measurements": "This method missed its check: for six elements, differences between mean shifts were 0.32 V off, where 0.25 was allowed and predicting no change gives 0.44. That supports a large change's direction, and not its size. The other quantities are unchecked. No measured shift was compared for Sn. No measured shift was compared for Te.", "limits": "There is no silicon channel, gate metal or fixed charge, and the layer was put at the interface by hand. The potentials have no explicit long-range electrostatics. PET-MAD's energies favour large dipoles more than r²SCAN's do, so it probably exaggerates differences between layers. The slab's free faces can set its gap. The melt's height is fixed by an assumed volume for each oxide, which the added thickness mostly repeats.", "note": "This is one small glass. Its step scatters from glass to glass by 0.6 to 1.2 V, depending on the layer, so only the mean of many is a prediction. A state's shares are as the DFT code divides it among the atoms, and another division would give other shares.", "zero_of_the_shifts": "The blank only adds HfO₂ to HfO₂, which should shift nothing, yet its vacuum step lies 0.26 ± 0.05 V from that of the stack with no layer, for an unknown cause. So the zero of these shifts is unsure by about that much, and those from the blank were mostly more negative than the measured ones.", "threshold_shift_of_all_cells_V": {"mean": -0.39, "standard_error": 0.078, "cells": 126, "mean_from_the_stack_with_no_layer": -0.134}, "r2SCAN": {"vacuum_step_hafnia_less_silica_eV": -1.183, "slab_gap_eV": 2.965, "highest_filled_state_shares": {"Si": 0.0, "O": 0.95, "Hf": 0.05, "Sn": 0.0, "Te": 0.0}, "lowest_empty_state_shares": {"Si": 0.01, "O": 0.47, "Hf": 0.02, "Sn": 0.02, "Te": 0.48}, "threshold_shift_V": -0.658, "largest_force_left_eV_per_angstrom": 2.602, "dopants": {"Sn": {"effective_coordination_number": 4.96, "oxygen_bond_angstrom": 2.02, "share_of_its_oxygens_on_Si": 0.5, "share_of_its_oxygens_on_Hf": 0.25}, "Te": {"effective_coordination_number": 3.85, "oxygen_bond_angstrom": 1.965, "share_of_its_oxygens_on_Si": 0.27, "share_of_its_oxygens_on_Hf": 0.47}}, "Si_O_Si_bridges": 41, "oxygens_on_one_Si": 14, "O_O_bonds": 0}, "structure_from_the_learned_potentials": {"cell_angstrom": [10.5, 10.5, 30.0], "elements": "Si O O O O Si Si O O O Si O Si O O Si Si O Si Si O O O O O O O Si O O Si O O O O O O O Si O Si Si O O Si O Si O O O O Si O O O O Si O O O Si O O Si O O Si O O Si Si Si O O O O Hf O O Hf Hf O O O O O Hf O O O O O Hf O O O Hf O O O O O O Hf O O Hf Hf Hf O O O O O Hf O O Hf Hf Hf O O Hf O O Hf O O O O Hf Hf O O Hf O Hf O Hf Hf O Hf Hf O Sn Sn O O O Te O O O O O O Sn O O O Te Sn O O Te O O Te", "tags": "111110100100100011010101010011010011110010011010100100100001111001011011112111211211121112121122212211112122121221111112222221212122112222122222111111111111111111111111", "positions_angstrom": [[7.482, 6.306, 11.984], [3.628, 8.382, 12.009], [1.292, 7.834, 13.124], [9.254, 1.776, 11.062], [2.128, 0.223, 19.092], [1.683, 9.349, 6.013], [9.37, 6.384, 9.705], [3.358, 4.165, 8.609], [4.925, 0.256, 5.771], [7.938, 0.433, 12.978], [9.61, 0.079, 6.198], [5.833, 0.377, 8.238], [6.347, 3.561, 11.801], [0.012, 7.313, 8.89], [5.95, 8.423, 5.442], [5.747, 9.278, 8.508], [7.973, 1.7, 10.008], [4.981, 4.246, 11.264], [7.364, 8.308, 6.286], [5.089, 2.14, 14.254], [2.105, 6.207, 7.857], [1.04, 3.27, 11.799], [8.967, 1.576, 6.02], [3.483, 5.869, 12.595], [4.511, 8.769, 7.562], [5.496, 8.711, 9.968], [7.072, 8.589, 7.869], [4.584, 9.181, 5.968], [7.84, 0.058, 10.31], [4.145, 0.08, 11.036], [1.116, 0.447, 8.318], [6.094, 2.984, 13.287], [8.209, 4.13, 6.71], [3.106, 8.949, 5.29], [9.292, 3.25, 15.438], [1.733, 5.366, 10.448], [6.721, 2.472, 10.669], [5.375, 0.57, 13.901], [8.014, 2.541, 6.942], [8.266, 6.064, 8.61], [10.42, 4.377, 15.689], [0.682, 6.831, 7.485], [0.907, 7.991, 6.407], [10.027, 9.74, 11.924], [4.887, 9.208, 11.359], [1.533, 2.036, 8.304], [8.842, 0.27, 11.628], [8.243, 2.182, 8.514], [9.868, 4.902, 10.182], [2.145, 10.183, 7.325], [6.48, 2.259, 6.534], [2.685, 0.742, 10.804], [10.131, 0.107, 7.755], [10.202, 5.732, 6.829], [5.901, 6.647, 11.71], [7.892, 6.78, 6.116], [8.597, 5.654, 7.06], [3.987, 2.076, 7.344], [8.492, 9.428, 5.878], [8.547, 7.037, 10.948], [0.535, 4.705, 11.307], [3.945, 6.28, 9.902], [7.524, 4.682, 11.874], [5.31, 1.259, 6.975], [0.48, 10.253, 5.319], [3.24, 2.084, 10.083], [3.064, 2.584, 8.542], [1.592, 10.491, 9.825], [2.714, 6.253, 16.18], [2.675, 5.5, 9.176], [4.554, 5.795, 11.32], [6.639, 10.167, 13.537], [0.847, 9.298, 17.214], [3.561, 2.508, 13.969], [1.974, 9.35, 22.896], [7.143, 10.15, 17.449], [5.736, 1.164, 17.473], [9.862, 8.765, 14.58], [8.973, 9.35, 22.894], [3.851, 9.602, 19.427], [0.277, 9.821, 19.136], [3.724, 9.024, 24.709], [3.532, 0.08, 21.132], [4.747, 8.308, 15.841], [0.467, 1.22, 14.398], [1.97, 1.377, 22.694], [2.176, 6.599, 20.66], [0.243, 5.58, 21.052], [3.712, 7.932, 20.644], [5.473, 4.098, 22.894], [9.716, 1.032, 18.56], [8.974, 4.102, 22.898], [5.5, 6.722, 20.552], [9.148, 6.037, 19.03], [3.723, 1.331, 24.649], [0.222, 6.583, 24.659], [3.725, 10.462, 23.178], [7.253, 7.84, 20.708], [7.224, 6.582, 24.654], [1.975, 4.101, 22.893], [5.163, 5.426, 19.032], [7.712, 0.268, 20.827], [3.686, 2.834, 20.245], [7.117, 9.457, 19.45], [0.226, 3.772, 24.708], [9.018, 8.796, 19.098], [5.473, 7.877, 24.284], [0.222, 10.464, 23.179], [5.434, 3.783, 20.061], [7.222, 3.772, 24.71], [3.77, 5.406, 21.125], [0.223, 9.025, 24.708], [8.971, 1.378, 22.698], [0.71, 8.046, 20.176], [10.252, 4.385, 19.324], [6.124, 2.669, 18.626], [10.104, 5.971, 15.522], [9.196, 1.661, 20.553], [9.265, 7.196, 20.524], [8.973, 7.878, 24.285], [8.975, 6.629, 22.7], [3.725, 6.581, 24.656], [5.473, 2.626, 24.284], [5.471, 1.377, 22.698], [0.223, 1.331, 24.651], [2.24, 1.633, 20.639], [7.222, 9.023, 24.709], [1.554, 1.642, 16.738], [5.471, 6.625, 22.701], [4.05, 0.025, 17.37], [8.974, 2.626, 24.284], [1.972, 7.879, 24.288], [8.968, 0.399, 15.828], [6.754, 5.128, 21.058], [0.224, 5.216, 23.185], [5.474, 9.348, 22.892], [3.724, 5.215, 23.183], [7.224, 1.33, 24.655], [10.118, 1.813, 16.568], [7.224, 5.214, 23.183], [1.972, 6.629, 22.704], [1.974, 2.626, 24.28], [7.225, 10.464, 23.181], [3.723, 3.772, 24.708], [9.943, 6.917, 13.755], [1.663, 2.588, 13.526], [1.726, 5.638, 18.865], [2.987, 7.912, 18.069], [0.072, 5.51, 12.607], [3.143, 7.485, 13.61], [0.58, 2.788, 20.371], [5.484, 8.11, 18.766], [5.5, 0.175, 19.385], [6.103, 9.176, 12.4], [7.999, 6.805, 13.433], [7.053, 9.249, 14.815], [0.77, 9.966, 13.452], [0.218, 0.236, 21.005], [0.125, 4.004, 17.328], [1.234, 4.032, 14.822], [8.419, 9.166, 16.088], [2.35, 10.403, 16.44], [5.481, 2.219, 15.821], [1.967, 0.803, 12.28], [4.636, 7.046, 17.125], [2.397, 9.614, 14.633], [8.635, 3.366, 19.806], [1.409, 6.863, 17.381]]}, "structure_after_r2SCAN": {"cell_angstrom": [10.5, 10.5, 30.0], "elements": "Si O O O O Si Si O O O Si O Si O O Si Si O Si Si O O O O O O O Si O O Si O O O O O O O Si O Si Si O O Si O Si O O O O Si O O O O Si O O O Si O O Si O O Si O O Si Si Si O O O O Hf O O Hf Hf O O O O O Hf O O O O O Hf O O O Hf O O O O O O Hf O O Hf Hf Hf O O O O O Hf O O Hf Hf Hf O O Hf O O Hf O O O O Hf Hf O O Hf O Hf O Hf Hf O Hf Hf O Sn Sn O O O Te O O O O O O Sn O O O Te Sn O O Te O O Te", "tags": "111110100100100011010101010011010011110010011010100100100001111001011011112111211211121112121122212211112122121221111112222221212122112222122222111111111111111111111111", "positions_angstrom": [[7.464, 6.398, 11.95], [3.701, 8.47, 12.096], [1.216, 7.958, 12.919], [9.146, 1.987, 11.127], [2.753, 0.717, 19.212], [1.683, 9.349, 6.013], [9.368, 6.404, 9.7], [3.358, 4.165, 8.609], [4.925, 0.256, 5.771], [7.956, 0.573, 13.102], [9.61, 0.079, 6.198], [5.833, 0.377, 8.238], [6.339, 3.658, 11.725], [0.012, 7.313, 8.89], [5.95, 8.423, 5.442], [5.747, 9.278, 8.508], [7.923, 1.8, 10.02], [4.941, 4.337, 11.302], [7.364, 8.308, 6.286], [5.258, 2.299, 14.272], [2.105, 6.207, 7.857], [1.1, 3.323, 11.807], [8.967, 1.576, 6.02], [3.439, 5.98, 12.554], [4.511, 8.769, 7.562], [5.541, 8.77, 10.006], [7.072, 8.589, 7.869], [4.584, 9.181, 5.968], [7.811, 0.184, 10.413], [4.205, 0.123, 11.053], [1.116, 0.447, 8.318], [6.235, 3.006, 13.189], [8.209, 4.13, 6.71], [3.106, 8.949, 5.29], [9.796, 3.473, 16.203], [1.731, 5.398, 10.441], [6.631, 2.601, 10.542], [5.396, 0.674, 14.05], [8.014, 2.541, 6.942], [8.266, 6.064, 8.61], [10.856, 4.701, 15.864], [0.682, 6.831, 7.485], [0.907, 7.991, 6.407], [10.045, 9.986, 11.941], [4.963, 9.27, 11.414], [1.533, 2.036, 8.304], [8.813, 0.473, 11.714], [8.243, 2.182, 8.514], [9.862, 4.932, 10.201], [2.145, 10.183, 7.325], [6.48, 2.259, 6.534], [2.739, 0.765, 10.802], [10.131, 0.107, 7.755], [10.202, 5.732, 6.829], [5.879, 6.746, 11.705], [7.892, 6.78, 6.116], [8.597, 5.654, 7.06], [3.987, 2.076, 7.344], [8.492, 9.428, 5.878], [8.554, 7.105, 10.926], [0.541, 4.74, 11.313], [3.936, 6.326, 9.872], [7.506, 4.784, 11.788], [5.31, 1.259, 6.975], [0.48, 10.253, 5.319], [3.285, 2.096, 10.067], [3.064, 2.584, 8.542], [1.632, 10.514, 9.83], [3.842, 5.953, 16.778], [2.675, 5.5, 9.176], [4.527, 5.89, 11.313], [6.669, 10.277, 13.655], [1.586, 9.444, 17.428], [3.746, 2.718, 13.979], [2.627, 9.902, 22.975], [7.631, 10.556, 17.465], [6.22, 1.621, 17.496], [9.861, 8.859, 14.516], [9.626, 9.902, 22.974], [4.502, 10.156, 19.54], [0.979, 10.197, 19.158], [4.378, 9.576, 24.788], [4.215, 0.67, 21.217], [4.322, 8.588, 16.04], [0.495, 1.479, 14.261], [2.623, 1.929, 22.774], [2.846, 7.188, 20.728], [0.806, 6.08, 21.161], [4.373, 8.523, 20.852], [6.126, 4.65, 22.974], [10.422, 1.4, 18.555], [9.627, 4.654, 22.977], [6.13, 7.314, 20.674], [9.712, 6.536, 19.168], [4.376, 1.883, 24.728], [0.875, 7.135, 24.738], [4.378, 11.015, 23.257], [7.872, 8.397, 20.846], [7.877, 7.134, 24.733], [2.628, 4.654, 22.972], [5.641, 6.086, 18.964], [8.343, 0.767, 20.908], [4.239, 3.365, 20.309], [7.751, 9.968, 19.527], [0.879, 4.324, 24.787], [9.633, 9.288, 19.193], [6.126, 8.43, 24.364], [0.876, 11.017, 23.258], [5.898, 4.367, 20.013], [7.875, 4.324, 24.789], [4.451, 5.95, 21.173], [0.876, 9.578, 24.787], [9.624, 1.93, 22.777], [1.314, 8.534, 20.371], [10.801, 4.894, 19.489], [6.492, 3.255, 18.547], [10.282, 6.166, 15.445], [9.856, 2.094, 20.6], [9.883, 7.723, 20.638], [9.626, 8.43, 24.364], [9.628, 7.181, 22.78], [4.378, 7.134, 24.736], [6.126, 3.178, 24.363], [6.124, 1.929, 22.777], [0.876, 1.884, 24.73], [2.816, 2.116, 20.721], [7.875, 9.575, 24.788], [2.198, 1.454, 16.328], [6.124, 7.177, 22.78], [4.607, 0.442, 17.478], [9.627, 3.179, 24.363], [2.626, 8.431, 24.368], [9.528, 0.372, 15.898], [7.281, 5.644, 21.007], [0.877, 5.769, 23.265], [6.128, 9.9, 22.972], [4.377, 5.768, 23.262], [7.877, 1.883, 24.734], [10.772, 1.727, 16.508], [7.877, 5.766, 23.262], [2.625, 7.181, 22.783], [2.627, 3.179, 24.36], [7.878, 11.017, 23.26], [4.376, 4.325, 24.788], [9.944, 7.004, 13.691], [1.869, 2.737, 13.505], [2.327, 5.854, 19.214], [3.621, 7.87, 18.489], [0.085, 5.53, 12.626], [2.983, 7.561, 13.571], [1.166, 3.296, 20.467], [6.085, 8.649, 18.912], [6.148, 0.734, 19.456], [6.151, 9.293, 12.498], [7.99, 6.884, 13.403], [7.121, 9.459, 15.002], [0.792, 10.144, 13.459], [0.881, 0.73, 21.078], [1.097, 5.009, 17.398], [1.494, 4.2, 14.825], [8.622, 9.311, 16.137], [3.118, 10.165, 16.345], [5.829, 2.515, 15.773], [2.07, 0.888, 12.288], [5.221, 7.342, 17.344], [2.439, 9.593, 14.477], [9.217, 3.759, 19.798], [2.223, 6.637, 17.502]]}, "run_times": ["melt and quench of 2 cells with the learned potential PET-MAD, 64 runs (168 atoms): 2,907 to 5,144 s each on 4 vCPUs (AMD EPYC).", "r²SCAN relaxation, 128 runs (168 atoms): 144 to 926 s each on 16 vCPUs (AMD EPYC, Intel Xeon).", "HSE06 single point, 4 runs (168 atoms): 432 to 620 s each on 16 vCPUs (AMD EPYC)."]}